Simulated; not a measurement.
{"formula": "GaAl2N3", "space_group": "Cc", "property": "point defect", "of": {"defect": "N on Ga's site"}, "method": {"name": "r²SCAN supercell at one k-point, searched from several starting structures in PBEsol, corrected for its size, and set against HSE06's band edges", "program": "VASP 6.6.1, with our DFT code for the band edges and the permittivity, and pydefect 0.10.1 for the correction"}, "notes": ["Charges from +2 to −2 were calculated, in a supercell of 96 atoms whose images lie 10.8 Å apart. There, at one mean-value k-point, away from Γ, VASP relaxed 20 defect structures with PBEsol, and then, with r²SCAN, the best at each charge that the defect held. A relaxation stops, often at its first step in the second functional, once it is predicted to gain under 4 meV more in the first or 8 meV in the second, and that gain is counted. One that runs out of steps may have up to 50 meV left. The size correction (after Kumagai and Oba) uses a static permittivity of 8.5 to 8.6 by axis.", "N₂ is taken as no richer than at 1000 K and 1 bar, and all else is at 0 K.", "The remaining notes are on the crystal's structure and ground state.", "The gap in r²SCAN is typically 20 to 30% too narrow, by our tests."], "caution": "Some of these results are doubtful; see the notes after them.", "structure": {"cell": {"a": 5.403, "b": 9.359, "c": 5.404, "beta": 109.48}, "sites": [["Ga", "4a", 0, 0.0844, 0], ["Al", "4a", 0, 0.2512, 0.4998], ["Al", "4a", 0.4993, 0.0831, 0.4998], ["N", "4a", 0.3692, 0.4123, 0.118], ["N", "4a", 0.3716, 0.245, 0.6281], ["N", "4a", 0.3837, 0.083, 0.1286]], "relaxed_in": "r²SCAN", "starting_structure": "a calculated one from the Alexandria database"}, "values": {"host_band_gap_eV": 4.57, "stable_charges": null, "transition_levels": [{"charges": "+2/+1", "above_valence_band_eV": 1.14, "below_conduction_band_eV": 3.43}, {"charges": "+1/0", "above_valence_band_eV": 2.17, "below_conduction_band_eV": 2.39}, {"charges": "0/-1", "above_valence_band_eV": 2.53, "below_conduction_band_eV": 2.04}, {"charges": "-1/-2", "above_valence_band_eV": 4.1, "below_conduction_band_eV": 0.47}], "formation_energy_with_fermi_level_at_valence_band_top_eV": {"+2": 6.02, "+1": 7.16, "0": 9.33, "-1": 11.86, "-2": 15.96}, "formation_energy_with_fermi_level_in_mid_gap_eV": 9.33, "growth_for_these_energies": {"favours_the_defect": "most", "chemical_potentials_from_elements_at_0_K_eV": {"N": -1.03, "Ga": -0.28}, "in_equilibrium_with": ["the phases into which the crystal would decompose, in its place", "N₂ gas at 1000 K and 1 bar", "solid GaN from the Materials Project"]}, "opposite_growth": {"chemical_potentials_from_elements_at_0_K_eV": {"N": -1.31, "Ga": 0.0}, "in_equilibrium_with": ["the phases into which the crystal would decompose, in its place", "elemental Ga", "solid GaN from the Materials Project"], "adds_to_formation_energy_eV": 0.55}, "unpaired_electrons": {"+2": 0, "+1": 1, "0": 0, "-1": 1, "-2": 0}, "capture_of_a_carrier": {"charge_before": 1, "captures": "electron", "zero_phonon_line_eV": 2.39, "relaxation_energy_eV": 1.02, "mean_phonon_energy_meV": 56, "huang_rhys_factor": 18.1, "classical_barrier_to_nonradiative_capture_eV": 0.46, "emission_peak_if_radiative_eV": 1.38, "emission_width_at_300_K_eV": 0.63}}, "ground_state": {"method": "r²SCAN", "program": "our DFT code", "energy_above_hull_meV_per_atom": 18, "magnetic_order": "none"}, "notes_on_the_results": {"notes": ["Aligned by the mean electrostatic potential, HSE06's valence-band top lies 0.64 eV below r²SCAN's, and its conduction-band bottom 0.06 eV above r²SCAN's, whose gap is 3.87 eV with the supercell's settings. Unless it is said below, a deep level stays put while those edges move, so its depth changes by that edge's shift.", "At a charge of +2, it has 4 N at 1.55 to 1.59 Å, where Ga had 4 N at 1.95 Å. At a charge of +1, with one unpaired electron and 81% of the atoms' spin on two N, it has 3 N at 1.51 Å, where Ga had 4 N at 1.95 Å (of which 1 N is now 2.41 Å away), and lies 0.3 Å off the site. At a charge of 0, it has 3 N at 1.56 Å, where Ga had 4 N at 1.95 Å (of which 1 N is now 3.02 Å away), and lies 0.9 Å off the site. At a charge of −1, with one unpaired electron and 59% of the atoms' spin on one N, it has 2 N at 1.48 to 1.51 Å, where Ga had 4 N at 1.95 Å (of which 2 N are now 2.44 to 3.09 Å away), and lies 1.0 Å off the site. At a charge of −2, it has 2 N at 1.51 to 1.57 Å, where Ga had 4 N at 1.95 Å (of which 2 N are now 2.62 to 3.15 Å away), and lies 1.1 Å off the site.", "These energies put the crystal 18 meV per atom above its competing phases of other formulas, which is within the functional's error, so it is taken as level with them, which narrows the chemical potentials' range or fixes them.", "At a charge of +1 the defect can capture an electron from the conduction-band bottom, which frees 2.39 eV. The atoms then move, by 2.4 amu^½ Å in mass-weighted distance, and give 1.02 eV to phonons, so the emission peaks at 1.38 eV. Of that relaxation, 0.19 eV is the correction for the cell's size, mostly for the ions' polarisation beyond it. The motion and its forces are only those within the cell. By the forces that set off that motion, the phonons' mean energy is 56 meV, and so the Huang–Rhys factor is 18. That makes the band 0.56 eV wide at half its height in the cold, and 0.63 eV at 300 K. The two states' parabolas cross 0.46 eV up, which is the classical barrier to capture without light. Any error in HSE06's gap passes into these energies. Stiff modes rule the phonons' mean energy, so the Huang–Rhys factor is a lower bound. In our tests in GaN, this method's emission peaks were 0.15 to 0.9 eV too low.", "A separate search, for the crystal's doping limits, found this defect lower, with a formation energy at the valence-band top of 20.11 eV at a charge of −3. So which charges are stable isn't settled, nor is any level or energy that this undercuts.", "These numbers aren't settled, and are only for information. The charges that came out stable are +2, +1, 0, −1 and −2.", "Only the nearest neighbours are listed, so longer bonds may be left out. HSE06 often makes so wide a gap too narrow, by a few tenths of an eV or, in the widest, by over 2 eV, so levels may lie further from one edge or both than is given, and one just inside the true gap may be missed. The edges' error also passes into the formation energies of charged states, and of those with a shallow or localised carrier.", "The remaining notes are on the crystal's structure and ground state.", "Another structure of this formula, one from the Materials Project in space group Cm, lies 12 meV per atom below the crystal."], "on_the_method": {"known_error": "This sort of defect wasn't checked systematically, but donors' levels deeper than 0.1 eV were 0.4 eV from measured ones on average, and anion vacancies' 0.6 eV; formation energies were 0.5 eV off for Schottky and Frenkel pairs, nearly all in halides, and a like calculation of neutral oxygen vacancies was 0.8 eV off."}}, "run_times": {"this_property": ["Our DFT code, r²SCAN single point (12 atoms, 80 k-points): 8 s on 4 vCPUs (AMD EPYC).", "Our DFT code, HSE06 single point with band energies (12 atoms, 36 k-points, bands at 1 k-point): 21 s on 16 vCPUs (AMD EPYC).", "Our DFT code, r²SCAN single point with band energies (12 atoms, 135 k-points, bands at 4 k-points): 12 s on 4 vCPUs (AMD EPYC).", "Our DFT code, r²SCAN DFPT Γ-point phonons, permittivity and Born charges with their ground state (12 atoms, 80 k-points, further k-points of its own for the field's response): 26 s on 16 vCPUs (AMD EPYC).", "pydefect, finite-size charge corrections, 20 runs: 2 to 3 s each on 4 vCPUs (AMD EPYC), summing to 51 s.", "Its runs, timed or not, include those on the perfect crystal, and any on an element, but not those behind its hull of competing phases."]}}